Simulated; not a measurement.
{"formula": "Ta2Ru5SiB2", "space_group": "P4/mbm", "property": "Bader charges", "method": {"name": "r²SCAN, with Bader's analysis of the density", "program": "our DFT code", "known_error": "In our tests on over 100 crystals, our DFT code's and VASP's mean charges of an element differed by 0.01 e in the median, and by about 0.3 e at most, in perchlorates, where our DFT code's match a calculation with all the electrons."}, "notes": ["Sites are numbered by element in the order of the structure's list, and are given only where an element's atoms differ by 0.05 e or more.", "A Bader charge is not an oxidation state: in a salt it's usually smaller, and in an alloy it also counts how the atoms share the space.", "Our own script averages the atoms' charges, and gives any maximum of the density on a bond between two like atoms of a non-metal or metalloid to those atoms.", "Electrons between the atoms, as in an electride, count as an atom's unless the density has a maximum there.", "The values leave out spin–orbit coupling."], "values": {"mean_charges_e": {"Ta": 1.47, "Ru": -0.58, "Si": 0.56, "B": -0.29}, "charges_of_unlike_sites_e": {"Ru1": -0.51, "Ru2": -0.6}, "mean_basin_volumes_Å3": {"Ta": 12.6, "Ru": 14.9, "Si": 10.6, "B": 7.1}}, "structure": {"cell": {"a": 9.191, "c": 2.951}, "sites": [["Ta", "4g", 0.1766, 0.6766, 0], ["Ru", "2c", 0, 0.5, 0.5], ["Ru", "8j", 0.068, 0.2111, 0.5], ["Si", "2a", 0, 0, 0], ["B", "4g", 0.3751, 0.8751, 0]], "relaxed_in": "r²SCAN", "starting_structure": "a calculated one from the Alexandria database"}, "ground_state": {"method": "r²SCAN", "program": "our DFT code", "energy_above_hull_meV_per_atom": 0, "magnetic_order": "none"}, "run_times": {"this_property": ["Our DFT code, r²SCAN single point with Bader charges (20 atoms, 352 k-points): 27 s on 16 vCPUs (AMD EPYC)."]}}